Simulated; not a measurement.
{"material": "amorphous SiO₂/largely crystalline HfO₂ with an oxide layer of 50% B and 50% Mg", "family": "dipole layers between amorphous silica and largely crystalline hafnia", "design": {"dopant": "Mg", "codopant": "B", "share": 50}, "added_cations_1e14_per_cm2": {"B": 3.63, "Mg": 3.63}, "method": "Learned potentials made this structure. NEP89 quenched the two films, and PET-MAD relaxed them, and then, with every mass set to 25 u, melted the middle of the stack at 5000 K, held it at 3200 K for 4.5 ps, cooled it to 1400 K in 9 ps and then to 100 K, and relaxed it. r²SCAN at 500 eV (PAW, Γ point, dipole correction) then relaxed it for up to 12 steps, towards 0.12 eV/Å. Atoms tagged 0 stayed where the potentials put them, and those tagged 2 moved as one body. The undoped stacks' and crystalline oxides' values were calculated beforehand in the DFT code, with the same PAW files. A threshold shift is the vacuum step of a blank, which is the same stack with a layer of HfO₂, less this stack's.", "check_against_measurements": "This method missed its check: for six elements, differences between mean shifts were 0.32 V off, where 0.25 was allowed and predicting no change gives 0.44. That supports a large change's direction, and not its size. The other quantities are unchecked.", "limits": "There is no silicon channel, gate metal or fixed charge, and the layer was put at the interface by hand. The potentials have no explicit long-range electrostatics. PET-MAD's energies favour large dipoles more than r²SCAN's do, so it probably exaggerates differences between layers. The slab's free faces can set its gap. The melt's height is fixed by an assumed volume for each oxide, which the added thickness mostly repeats.", "note": "This is one small glass. Its step scatters from glass to glass by 0.6 to 1.2 V, depending on the layer, so only the mean of many is a prediction. A state's shares are as the DFT code divides it among the atoms, and another division would give other shares.", "zero_of_the_shifts": "The blank only adds HfO₂ to HfO₂, which should shift nothing, yet its vacuum step lies 0.26 ± 0.05 V from that of the stack with no layer, for an unknown cause. So the zero of these shifts is unsure by about that much, and those from the blank were mostly more negative than the measured ones. This layer's mean shift is negative from the blank and positive from the stack with no layer, so the calculation doesn't show which way it moves a threshold.", "threshold_shift_of_all_cells_V": {"mean": -0.23, "standard_error": 0.079, "cells": 127, "mean_from_the_stack_with_no_layer": 0.039}, "r2SCAN": {"vacuum_step_hafnia_less_silica_eV": -1.502, "slab_gap_eV": 3.747, "highest_filled_state_shares": {"O": 0.94, "Si": 0.05, "Hf": 0.0, "B": 0.0, "Mg": 0.01}, "lowest_empty_state_shares": {"O": 0.38, "Si": 0.0, "Hf": 0.61, "B": 0.01, "Mg": 0.0}, "threshold_shift_V": -0.091, "largest_force_left_eV_per_angstrom": 0.097, "dopants": {"B": {"effective_coordination_number": 2.97, "oxygen_bond_angstrom": 1.372, "share_of_its_oxygens_on_Si": 0.33, "share_of_its_oxygens_on_Hf": 0.67}, "Mg": {"effective_coordination_number": 4.13, "oxygen_bond_angstrom": 1.983, "share_of_its_oxygens_on_Si": 0.8, "share_of_its_oxygens_on_Hf": 0.33}}, "Si_O_Si_bridges": 40, "oxygens_on_one_Si": 16, "O_O_bonds": 0}, "structure_from_the_learned_potentials": {"cell_angstrom": [10.5, 10.5, 29.0], "elements": "O O O Si O O Si O O Si Si Si O O Si Si O Si O Si O Si Si Si O O Si O Si O O O Si Si O O Si O O Si O O Si O O O O O O O O O O Si O Si Si O O Si O O O O O O O O Si O O O O O O O Hf Hf Hf Hf Hf Hf O Hf O Hf O O O O Hf O Hf O O O Hf O O Hf O O O O O O Hf Hf O O O O Hf Hf O O O O O O O O O O Hf O O O O O Hf Hf Hf Hf O Hf O Hf O O O O O Hf B O B O Mg O O O O B Mg Mg O O B O Mg O", "tags": "100100001000001110111101111100100010100001000010111100110001100001110101211222212111111212221122221122111111212121212111212221212211222212121221111111111111111111", "positions_angstrom": [[0.736, 10.444, 13.101], [1.394, 6.51, 7.746], [8.62, 4.161, 5.488], [9.782, 5.828, 10.683], [8.257, 10.079, 9.028], [5.277, 7.773, 5.96], [3.845, 8.242, 6.528], [9.301, 0.424, 6.927], [5.145, 8.343, 10.479], [4.896, 7.31, 9.239], [1.675, 0.043, 9.114], [8.517, 4.153, 8.616], [9.757, 8.275, 7.66], [2.667, 0.768, 8.077], [8.554, 9.664, 10.633], [7.836, 5.764, 15.286], [6.883, 6.966, 14.909], [6.628, 7.547, 6.814], [4.402, 5.928, 9.926], [4.42, 1.034, 14.17], [3.945, 2.288, 10.203], [8.966, 3.355, 13.449], [4.367, 3.67, 6.531], [6.29, 8.1, 11.629], [10.118, 9.415, 10.909], [2.301, 3.383, 12.063], [1.06, 4.386, 12.296], [1.654, 8.146, 12.096], [2.022, 5.938, 6.363], [6.277, 7.185, 8.381], [7.703, 8.314, 10.894], [3.202, 4.806, 6.397], [3.911, 0.792, 7.066], [8.727, 9.536, 7.578], [6.485, 2.603, 9.818], [3.847, 7.892, 8.132], [1.005, 9.632, 11.785], [3.892, 2.138, 6.108], [4.679, 3.568, 8.12], [0.535, 7.675, 8.466], [0.061, 2.708, 6.657], [9.512, 10.496, 16.062], [7.195, 4.681, 6.159], [7.486, 8.92, 6.746], [1.434, 8.998, 8.71], [0.747, 5.16, 5.646], [9.162, 6.275, 12.045], [3.81, 9.864, 6.285], [10.443, 6.969, 9.777], [8.014, 0.351, 11.605], [6.206, 8.9, 12.994], [4.2, 1.728, 12.743], [7.202, 4.192, 7.697], [10.064, 4.243, 6.308], [0.081, 3.652, 13.377], [4.59, 5.776, 11.538], [5.148, 2.332, 9.049], [7.341, 6.294, 6.097], [0.371, 0.977, 8.913], [3.783, 2.869, 11.687], [1.979, 10.45, 10.708], [2.702, 7.331, 5.774], [9.688, 4.899, 7.759], [8.979, 2.593, 8.733], [5.714, 4.137, 5.681], [0.366, 4.6, 10.845], [4.722, 4.221, 11.934], [8.451, 5.04, 9.955], [9.943, 1.676, 7.781], [6.083, 6.427, 11.905], [5.21, 1.019, 8.062], [3.62, 1.778, 15.406], [9.971, 0.738, 23.512], [4.222, 7.512, 15.768], [6.558, 9.672, 19.852], [1.222, 3.131, 21.496], [2.974, 4.548, 21.977], [1.222, 1.885, 23.084], [8.227, 7.13, 23.087], [1.145, 3.146, 19.414], [6.474, 4.549, 21.976], [8.362, 3.123, 19.414], [1.997, 1.832, 18.199], [10.239, 5.776, 17.716], [9.972, 9.574, 19.837], [2.367, 3.083, 16.443], [5.047, 1.468, 18.928], [8.233, 8.379, 21.504], [6.573, 4.033, 19.87], [1.223, 5.658, 21.696], [9.974, 9.794, 21.99], [1.225, 8.38, 21.503], [0.308, 0.722, 17.48], [1.456, 5.862, 12.84], [9.978, 8.426, 23.466], [2.973, 8.428, 23.46], [8.223, 1.883, 23.082], [2.971, 3.181, 23.452], [7.431, 9.731, 15.271], [5.365, 1.623, 16.754], [9.972, 3.179, 23.457], [4.722, 0.41, 21.693], [8.158, 9.178, 17.491], [8.777, 1.934, 14.163], [2.89, 9.577, 19.832], [0.849, 1.844, 15.892], [4.749, 9.854, 19.018], [5.634, 8.655, 14.979], [4.725, 5.662, 21.689], [9.954, 4.344, 19.863], [6.471, 3.179, 23.448], [0.954, 4.157, 17.684], [2.971, 9.796, 21.986], [8.164, 8.428, 19.324], [2.978, 5.985, 23.505], [4.244, 9.961, 14.262], [8.225, 0.406, 21.697], [7.106, 2.644, 17.511], [4.649, 7.826, 18.501], [5.13, 10.167, 17.035], [2.973, 0.74, 23.508], [2.73, 4.956, 15.925], [1.221, 0.408, 21.699], [4.72, 3.136, 21.493], [6.472, 9.797, 21.985], [1.641, 6.846, 17.99], [6.475, 5.986, 23.504], [1.228, 9.558, 17.678], [8.229, 3.131, 21.495], [8.226, 5.659, 21.693], [3.433, 6.373, 17.082], [4.748, 3.475, 19.288], [4.721, 1.886, 23.078], [4.726, 7.132, 23.083], [9.974, 5.984, 23.509], [9.974, 4.546, 21.981], [8.607, 4.351, 17.802], [1.225, 7.131, 23.088], [8.254, 3.318, 12.014], [6.476, 8.428, 23.457], [2.909, 4.117, 19.841], [4.724, 8.384, 21.501], [6.47, 0.739, 23.506], [1.128, 8.479, 19.287], [2.181, 6.946, 12.411], [4.244, 3.23, 17.335], [8.359, 9.765, 16.275], [9.221, 6.17, 16.072], [8.016, 2.019, 10.631], [9.895, 1.854, 18.961], [6.926, 4.663, 16.17], [3.55, 6.723, 12.303], [8.202, 4.713, 14.055], [7.518, 3.898, 17.078], [10.436, 0.932, 14.448], [7.602, 5.176, 12.047], [4.885, 5.556, 18.388], [5.948, 1.403, 14.716], [5.517, 6.773, 18.746], [6.804, 6.923, 19.11], [7.452, 0.51, 13.615], [9.812, 7.157, 19.053]]}, "structure_after_r2SCAN": {"cell_angstrom": [10.5, 10.5, 29.0], "elements": "O O O Si O O Si O O Si Si Si O O Si Si O Si O Si O Si Si Si O O Si O Si O O O Si Si O O Si O O Si O O Si O O O O O O O O O O Si O Si Si O O Si O O O O O O O O Si O O O O O O O Hf Hf Hf Hf Hf Hf O Hf O Hf O O O O Hf O Hf O O O Hf O O Hf O O O O O O Hf Hf O O O O Hf Hf O O O O O O O O O O Hf O O O O O Hf Hf Hf Hf O Hf O Hf O O O O O Hf B O B O Mg O O O O B Mg Mg O O B O Mg O", "tags": "100100001000001110111101111100100010100001000010111100110001100001110101211222212111111212221122221122111111212121212111212221212211222212121221111111111111111111", "positions_angstrom": [[0.775, 10.278, 13.08], [1.394, 6.51, 7.746], [8.62, 4.161, 5.488], [9.809, 5.8, 10.684], [8.257, 10.079, 9.028], [5.277, 7.773, 5.96], [3.845, 8.242, 6.528], [9.301, 0.424, 6.927], [5.191, 8.303, 10.508], [4.896, 7.31, 9.239], [1.675, 0.043, 9.114], [8.517, 4.153, 8.616], [9.757, 8.275, 7.66], [2.667, 0.768, 8.077], [8.589, 9.566, 10.594], [7.932, 5.522, 15.248], [6.987, 6.757, 14.962], [6.628, 7.547, 6.814], [4.401, 5.916, 9.91], [4.503, 0.748, 14.037], [3.95, 2.229, 10.192], [9.001, 3.174, 13.363], [4.367, 3.67, 6.531], [6.382, 7.989, 11.598], [10.155, 9.345, 10.859], [2.313, 3.307, 12.053], [1.073, 4.319, 12.277], [1.712, 8.04, 11.992], [2.022, 5.938, 6.363], [6.277, 7.185, 8.381], [7.765, 8.192, 10.798], [3.202, 4.806, 6.397], [3.911, 0.792, 7.066], [8.727, 9.536, 7.578], [6.492, 2.614, 9.808], [3.847, 7.892, 8.132], [1.049, 9.525, 11.735], [3.892, 2.138, 6.108], [4.679, 3.568, 8.12], [0.535, 7.675, 8.466], [0.061, 2.708, 6.657], [9.671, 10.205, 15.992], [7.195, 4.681, 6.159], [7.486, 8.92, 6.746], [1.434, 8.998, 8.71], [0.747, 5.16, 5.646], [9.184, 6.188, 12.064], [3.81, 9.864, 6.285], [10.453, 6.943, 9.771], [8.026, 0.223, 11.573], [6.418, 8.748, 12.992], [4.199, 1.62, 12.724], [7.202, 4.192, 7.697], [10.064, 4.243, 6.308], [0.098, 3.561, 13.345], [4.624, 5.701, 11.511], [5.148, 2.332, 9.049], [7.341, 6.294, 6.097], [0.371, 0.977, 8.913], [3.794, 2.79, 11.684], [1.998, 10.421, 10.7], [2.702, 7.331, 5.774], [9.688, 4.899, 7.759], [8.979, 2.593, 8.733], [5.714, 4.137, 5.681], [0.401, 4.572, 10.82], [4.741, 4.14, 11.899], [8.459, 5.035, 9.956], [9.943, 1.676, 7.781], [6.134, 6.324, 11.855], [5.21, 1.019, 8.062], [3.777, 1.39, 15.366], [10.189, 0.182, 23.427], [4.311, 7.209, 15.631], [6.752, 9.166, 19.752], [1.44, 2.575, 21.411], [3.192, 3.993, 21.892], [1.44, 1.33, 22.999], [8.445, 6.575, 23.002], [1.357, 2.704, 19.331], [6.692, 3.994, 21.892], [8.586, 2.669, 19.3], [2.21, 1.407, 18.11], [10.462, 5.386, 17.535], [10.183, 9.065, 19.773], [2.567, 2.723, 16.368], [5.281, 1.003, 18.774], [8.451, 7.824, 21.42], [6.796, 3.552, 19.783], [1.441, 5.103, 21.612], [10.192, 9.239, 21.905], [1.443, 7.824, 21.419], [0.541, 0.322, 17.374], [1.489, 5.786, 12.835], [10.195, 7.871, 23.382], [3.191, 7.873, 23.375], [8.441, 1.328, 22.997], [3.189, 2.625, 23.367], [7.567, 9.493, 15.264], [5.555, 1.237, 16.62], [10.19, 2.624, 23.372], [4.94, -0.146, 21.608], [8.392, 8.791, 17.414], [8.835, 1.749, 14.083], [3.137, 9.064, 19.723], [1.026, 1.533, 15.823], [4.974, 9.407, 18.879], [5.709, 8.448, 14.98], [4.943, 5.107, 21.604], [10.154, 3.838, 19.803], [6.688, 2.624, 23.363], [1.188, 3.773, 17.632], [3.189, 9.241, 21.901], [8.389, 7.964, 19.214], [3.196, 5.43, 23.42], [4.31, 9.674, 14.084], [8.443, -0.149, 21.613], [7.284, 2.297, 17.363], [4.947, 7.399, 18.31], [5.31, 9.737, 16.854], [3.19, 0.184, 23.423], [2.946, 4.574, 15.81], [1.439, -0.148, 21.614], [4.938, 2.581, 21.409], [6.69, 9.242, 21.901], [1.872, 6.44, 17.86], [6.692, 5.431, 23.42], [1.417, 9.136, 17.599], [8.447, 2.575, 21.411], [8.443, 5.104, 21.608], [3.653, 6.003, 16.95], [4.967, 3.026, 19.197], [4.939, 1.33, 22.993], [4.944, 6.577, 22.999], [10.192, 5.429, 23.425], [10.192, 3.99, 21.897], [8.87, 3.926, 17.686], [1.443, 6.576, 23.003], [8.347, 3.169, 11.906], [6.694, 7.873, 23.372], [3.128, 3.632, 19.769], [4.942, 7.829, 21.416], [6.688, 0.184, 23.421], [1.35, 8.022, 19.18], [2.227, 6.855, 12.382], [4.45, 2.819, 17.255], [8.53, 9.453, 16.222], [9.377, 5.842, 15.96], [8.006, 1.873, 10.545], [10.096, 1.391, 18.848], [7.094, 4.415, 16.184], [3.597, 6.626, 12.315], [8.177, 4.499, 13.969], [7.721, 3.567, 16.996], [10.478, 0.759, 14.416], [7.648, 5.027, 11.979], [5.075, 5.12, 18.306], [6.048, 1.073, 14.559], [5.77, 6.312, 18.6], [7.059, 6.436, 18.964], [7.563, 0.199, 13.552], [10.027, 6.683, 18.92]]}, "run_times": ["melt and quench of 2 cells with the learned potential PET-MAD, 64 runs (162 atoms): 2,674 to 4,575 s each on 4 vCPUs (AMD EPYC, Intel Xeon).", "r²SCAN relaxation, 128 runs (162 atoms): 99 to 1,332 s each on 16 vCPUs (AMD EPYC, Intel Xeon).", "HSE06 single point, 4 runs (162 atoms): 365 to 832 s each on 16 vCPUs (AMD EPYC, Intel Xeon)."]}